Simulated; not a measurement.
{"film": "amorphous Ga–Zn oxide (Ga:Zn = 1:1)", "defect": "one H in an oxygen vacancy", "method": "Plane-wave PAW DFT in VASP 6.6.1, with the potentials In_d, Ga_d_GW, Zn, O and H, at 450 eV, in a periodic amorphous cell of about 72 metal atoms, made self-consistent at the one k-point (¼, ¼, ¼). Each run begins with a rough one in PBEsol, which in a charged cell gives a BRMIX warning, as it starts from neutral atoms. Every run is a single point at a structure that r²SCAN relaxed in our DFT code, in a cell that a learned potential had quenched. A defect's structure is a minimum from a search about one site. It needn't be the lowest there, nor its charge the stable one. The cell has one defect for about 100 O, and a uniform background cancels any charge. Its O are matched to the perfect film's by the least movement, which also names any vacant site, and a distance from the defect is from the nearest of that site and its H. r²SCAN and LAK are meta-GGAs, and HSE06 is a screened hybrid. A quadrupole coupling, as NMR sees it, is C_Q = eQV_zz/h, where V_zz is the largest principal value in size of the electric field gradient at the nucleus, with the atoms at rest and no spin. η is that tensor's asymmetry, from 0 to 1, and near 1 the sign of C_Q means little. Q is 2.85783 for ²H, −25.58 for ¹⁷O, 772 for ¹¹⁵In, 107 for ⁷¹Ga and 122 for ⁶⁷Zn, in mb (Pyykkö, Mol. Phys. 116, 1328, 2018), the last good to 8%. The cores are frozen, so their polarisation is left out. The atoms described are any H, any hydroxyl's O, the nearest metal to any H on metal and, where electrons are trapped, the nearby metal or pair of metals whose spheres gain most s electrons in r²SCAN. Beside an H, those must also match the metals that hold the electrons in our DFT code. If that leaves no O or no metal, the most changed one is added, which is that within 4 Å whose 1s level the defect moves most, up or down. In, Ga and Zn count as bonded to O within 2.65, 2.35 and 2.5 Å, and to H within 2.45, 2.2 and 2.25, and H to O within 1.3.", "film's_making": "The film is modelled by 8 cubic, periodic and stoichiometric cells of 162 atoms, with no surface and no hydrogen of their own. A learned potential cooled each from a melt, at 10 K/ps from 1,900 to 700 K, at no pressure. r²SCAN relaxed the cells to zero pressure, though a cube keeps a shear stress of about 1 GPa, and aged them: it put a vacancy (neutral, and +2) or a proton at each O, or a hydride beside each metal atom, relaxed, undid that and relaxed again, and kept any form that was over 0.04 eV lower with no O–O or metal–metal bond. A wider search can still find lower ones. A sputtered or ALD film isn't made so, and its structure may differ.", "known_errors": "Against PySCF's r²SCAN with all electrons in 11 small molecules, the gradients at In, Ga and Zn were on average 10 to 12% too small with the usual potentials, and 2 to 4% with semicore ones, which free the next s and p shells. With either they were about 4% too small at O, and 3% too large at H. In four cells of amorphous InGaZnO₄, semicore potentials raised In's by 10%, Ga's by 9% and Zn's by 4%. No value here is corrected for that. In five defects' cells with the usual potentials, a cutoff of 600 eV or four k-points moved an element's in r²SCAN by under 1% on average. No larger cell was tried, and no second code has repeated a film.", "lab_check": "Against seven measured couplings of Zn, Ga and O in crystalline oxides and hydroxides, r²SCAN's median miss was 20%, which misses our bar of 15%, LAK's 20% and HSE06's 18%. r²SCAN's were 20 to 26% too small at three Ga, 43% at the one Zn, and up to 17% too large at three O. With semicore potentials, which we tried afterwards, its median miss was 18%. We found none at In or H, or in a film.", "series": "Quadrupole couplings: single H atoms in oxygen vacancies in amorphous Ga–Zn oxide (Ga:Zn = 1:1)", "cell": {"name": "cell 7, site 87", "atoms_with_no_defect": "Ga36 Zn36 O90", "side_Å": 12.69, "film's_density_g/cm³": 5.17}, "charge": "+1", "hydrogen_is": "H on metal", "metals_about_the_vacant_site_in_the_perfect_film": "GaZn2", "atoms_within_4_Å_of_the_defect_or_described_below,_by_their_numbers_in_this_cell,_xyz_in_Å": "the vacant site: -0.13 -0.16 -0.24; H 161: 0.00 0.00 0.00; Zn 44: -1.26 0.89 0.34; Zn 51: 0.39 -1.11 1.34; O 103: 0.11 -2.63 0.05; Ga 22: -0.41 -0.52 -3.04; O 119: 1.38 -0.21 -2.68; O 127: 1.81 0.56 2.24; O 100: -1.64 0.75 -2.63; O 98: 2.31 -1.65 0.90; O 102: -3.11 0.36 -0.18; O 139: -1.03 2.92 0.05; O 121: -1.66 1.46 2.18; Ga 4: -1.04 -3.03 -1.27; O 114: -0.86 -1.28 2.82; Ga 35: 3.08 0.00 0.94; O 132: -0.29 -2.33 -2.79; Ga 17: 1.90 -2.95 -0.30; Ga 13: 2.44 1.29 -2.21; O 125: 3.32 1.12 -0.56; O 145: 1.21 2.70 -2.03; Zn 54: 0.77 3.64 -0.37; O 116: -2.77 -2.74 -0.85; Ga 11: -3.41 0.60 -2.01; Ga 15: -1.31 0.37 3.62; Zn 46: 1.49 2.45 2.69", "about_this_form": ["The film doesn't go back once this defect is undone, so its changes include a lasting rearrangement."], "nuclei": [{"nucleus": "²H of atom 161", "is": "an H on metal", "neighbours_(and_how_many_O_each_metal_has)": "Zn at 1.58 Å (3 O), Zn at 1.78 Å (4 O); nearest O at 2.64 and 2.94 Å", "C_Q_MHz": {"r²SCAN": 0.06, "LAK": 0.062, "HSE06": 0.061}, "η": {"r²SCAN": 0.53, "LAK": 0.52, "HSE06": 0.55}}, {"nucleus": "¹⁷O of atom 119", "is": "the most changed O within 4 Å", "neighbours_(and_how_many_O_each_metal_has)": "Ga at 1.84 Å (4 O), Ga at 1.90 Å (4 O), Ga at 1.91 Å (4 O)", "from_the_defect_Å": 2.87, "in_the_perfect_film": "Ga at 1.83 Å (4 O), Ga at 1.88 Å (4 O), Ga at 1.89 Å (5 O)", "moved_from_there_Å": 0.21, "in_the_perfect_film_in_r²SCAN": {"C_Q_MHz": 4.98, "η": 0.34}, "C_Q_MHz": {"r²SCAN": 5.84, "LAK": 5.48, "HSE06": 6.05}, "η": {"r²SCAN": 0.5, "LAK": 0.5, "HSE06": 0.5}}, {"nucleus": "⁶⁷Zn of atom 44", "is": "the nearest metal to an H on metal", "neighbours": "O at 1.97, 2.00 and 2.06 Å; H at 1.58 Å; nearest metal Zn at 2.78 Å", "from_the_defect_Å": 1.58, "in_the_perfect_film": "O at 1.85, 1.92, 1.99 and 2.03 Å; nearest metal Ga at 2.81 Å", "moved_from_there_Å": 0.24, "in_the_perfect_film_in_r²SCAN": {"C_Q_MHz": -23.6, "η": 0.77}, "C_Q_MHz": {"r²SCAN": -22.1, "LAK": -22.1, "HSE06": -23.2}, "η": {"r²SCAN": 0.74, "LAK": 0.75, "HSE06": 0.7}}], "other_atoms_within_4_Å": {"columns": "the atom (and its neighbours), its distance from the defect in Å, C_Q in MHz in the perfect film in r²SCAN, the same here in r²SCAN, LAK and HSE06, and η here in r²SCAN", "rows": ["Zn 51 (4 O and 1 H, was 4 O) 1.78 -18.5 -16.7 -16.9 -17.2 0.50", "O 103 (Ga2Zn) 2.51 2.64 4.42 4.14 4.58 0.07", "Ga 22 (4 O) 2.84 12.6 -18.4 -18.4 -19.3 0.43", "O 127 (Ga2Zn2, was Ga2Zn) 2.93 4.08 -3.26 -3.13 -3.38 0.96", "O 100 (Ga3) 2.97 5.57 4.79 4.52 4.96 0.35", "O 98 (Ga2Zn) 2.98 -4.37 -4.04 -3.73 -4.25 0.89", "O 102 (Ga2Zn2) 3.03 -3.35 3.03 2.91 3.11 0.93", "O 139 (GaZn3) 3.09 -2.60 -2.45 -2.37 -2.48 0.51", "O 121 (Ga2Zn) 3.10 4.22 -3.97 -3.76 -4.14 0.97", "Ga 4 (4 O) 3.18 22.0 21.3 21.2 22.2 0.45", "O 114 (Ga2Zn) 3.21 4.93 4.94 4.64 5.09 0.36", "Ga 35 (4 O) 3.22 14.9 15.6 15.6 16.2 0.72", "O 132 (Ga2Zn, was Ga3) 3.35 5.23 4.63 4.50 4.72 0.64", "Ga 17 (4 O) 3.45 24.5 19.4 19.4 19.9 0.23", "Ga 13 (4 O) 3.54 -13.5 -13.9 -14.0 -14.7 0.55", "O 125 (Ga2Zn) 3.55 6.23 6.12 5.76 6.31 0.54", "O 145 (Ga2Zn) 3.59 5.32 5.64 5.26 5.84 0.38", "Zn 54 (4 O) 3.74 -7.6 -11.0 -11.1 -11.4 0.91", "O 116 (GaZn2) 3.74 4.43 4.31 3.96 4.45 0.77", "Ga 11 (4 O) 3.80 -19.1 -17.1 -17.1 -17.8 0.49", "Ga 15 (4 O) 3.87 13.2 12.5 12.7 12.9 0.76", "Zn 46 (4 O) 3.93 25.7 24.3 24.8 24.7 0.68"]}, "run_times": ["r²SCAN ground state, with core levels and field gradients, in VASP, 2 runs (162 atoms): 555 to 645 s each on 16 vCPUs (AMD EPYC).", "LAK ground state, with core levels and field gradients, in VASP (162 atoms): 970 s on 16 vCPUs (AMD EPYC).", "HSE06 ground state, with core levels and field gradients, in VASP (162 atoms): 3,940 s on 16 vCPUs (AMD EPYC)."]}